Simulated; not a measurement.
{"what": "The passage of one Rh atom through monolayer 1T-ZrS₂ with no defect.", "series": ["Metals through monolayer 1T-ZrS₂ with no defect (the metal changes)", "Rh through openings in monolayer 1T-ZrS₂ (the opening changes)", "Rh through sheets with no defect (the sheet changes)"], "method": "Plane-wave PAW DFT in our DFT code, with a smooth cutoff about 450 eV, Gaussian smearing of 0.01 eV, a dipole correction and a search for lower electronic states at each minimum and top. Structures, and every value that names no other method, are from r²SCAN+rVV10 on Γ alone, at its own lattice constant. The values of HSE06+rVV10, rev-vdW-DF2, RPBE are single points at those structures, and not their own minima or saddles. HSE06's rVV10 has our DFT code's own fitted damping. RPBE has no dispersion. Each value under energies includes the change that r²SCAN+rVV10 gave on a Γ-centred 3×3 k-mesh. The periodic cell is neutral, with one guest, and the sheet free-standing, with no substrate, metal film or field. Energies are static, with no zero-point or thermal terms, and with collinear spin and no spin–orbit coupling.", "search": "The learned potential PET-MAD-S 1.6 proposed the structures: it dropped the atom on up to ten spots of each face (or of one, where they're alike) and put it at 16 random places in the sheet, all within 2.4 Å of the cell's middle, and relaxed 13 ways through, of which 2 had their minima relaxed in DFT. The minima and tops given here were then relaxed in r²SCAN+rVV10, with every atom free and the cell fixed, the tops by a climbing elastic band. The atom was also dropped on any of the usual sites that those lacked in r²SCAN+rVV10 itself. The path is the lowest over all those hops, which may be joined through copies by symmetry. Hops that looked far lower than the highest weren't climbed. No path was tried on which the atom stays behind in place of one of the sheet's, so a lower route may exist.", "lab_check": "The barriers are unchecked, as we found no measured one for a metal's passage through a known opening. Against related measurements, mostly on supported sheets or bulk crystals, r²SCAN+rVV10 missed two of our marks. Taking a top under the free atom's energy plus 0.3 eV as passable, it gave 4 of 5 reported outcomes (3 of them inferred with DFT's help), but not the only one that was blocked, Au at bilayer silica. For K on graphene it gave a binding 46% (0.46 eV) stronger, and a height just over 7% lower, than those on graphite, against marks of 25% and 7%. It met our marks on 6 bond lengths in graphene's holes (1.2% off on average; 4 are EXAFS fits of N-doped carbon powders) and on adatoms' sites and magnetism (5 of 6 right, but not Co's site).", "known_errors": "The search can miss a lower path or minimum. A second one, with other random starts and twice the effort, moved 5 of 58 random cases' barriers by over 0.1 eV: one down by 0.4 eV (53%), and four up by 8 to 14%. Another learned potential led DFT to a barrier over 0.1 eV lower in 2 of 27 (by 4 to 5%), and to such a deeper minimum in 1 of 28 (by 7% of its binding). Cells about twice as large moved 10 barriers by 0.05 eV on average (1.5% of their mean, but 45% of the smallest), and their binding energies by up to 7%, though the cases that depend most on the k-mesh weren't among them. In 4 cases VASP, on the same structures, differed by up to 0.02 eV in the barrier (at most 8%) and up to 0.13 eV in the binding energy (29% of that one).", "definitions": "A minimum counts if the guest has pulled none of the sheet's atoms from its place, or else only where no other was found. A landing is the lowest such one that an atom dropped from that side relaxed into, which can lie within the sheet, or at which the proposed paths stopped at over 1.9 Å from the middle on that side, if the way from there has the same top. A barrier is the path's top over that landing, so it leaves out the energy to get away again afterwards. The binding energy is the free atom's and the empty sheet's, less that of the deepest minimum that counts, which needn't lie on the path. A height is over the sheet's middle plane, as that lies about the atom. The solid metal is fcc Rh.", "doubts": ["Some of these results are doubtful; see the notes after them."], "empty_sheet": {"cell": "Zr16S32", "unstrained_lattice_constant_A": 3.678, "faces_are_alike": true, "widest_straight_channel_radius_to_the_nuclei_A": 1.21, "cell_moment_muB": {"r²SCAN+rVV10": 0.0, "HSE06+rVV10": 0.0, "rev-vdW-DF2": 0.0, "RPBE": 0.0}, "highest_filled_and_lowest_empty_level_from_the_upper_vacuum_eV": {"r²SCAN+rVV10": [-6.78, -5.27], "HSE06+rVV10": [-7.12, -5.12]}}, "free_atom_moment_muB": {"r²SCAN+rVV10": 3.0, "HSE06+rVV10": 3.0, "rev-vdW-DF2": 3.0, "RPBE": 3.0}, "energies": {"barrier_from_above_eV": {"r²SCAN+rVV10": 2.42, "HSE06+rVV10": 2.56, "rev-vdW-DF2": 2.12, "RPBE": 2.1}, "binding_energy_eV": {"r²SCAN+rVV10": 4.52, "HSE06+rVV10": 4.22, "rev-vdW-DF2": 4.96, "RPBE": 3.97}, "top_over_the_free_atom_eV": {"r²SCAN+rVV10": -2.1, "HSE06+rVV10": -1.65, "rev-vdW-DF2": -2.84, "RPBE": -1.87}, "deepest_minimum_over_the_solid_metal_eV": {"r²SCAN+rVV10": 1.26}, "top_over_the_solid_metal_eV": {"r²SCAN+rVV10": 3.69}}, "agreement": {"barrier_from_above": "The 4 functionals span 0.46 eV (19% of r²SCAN+rVV10's value), and agree on the sign.", "binding_energy": "The 4 functionals span 0.99 eV (22% of r²SCAN+rVV10's value), and agree on the sign.", "top_over_the_free_atom": "The 4 functionals span 1.19 eV (57% of r²SCAN+rVV10's value), and agree on the sign."}, "rates": {"about": "log₁₀ of the passages a second of an atom at the upper landing, by Arrhenius's law with an assumed, and not calculated, attempt frequency of 10¹³ per second. It leaves out getting away on the far side, and the atom's leaving by easier ways.", "at_100_C": {"r²SCAN+rVV10": -19.7, "HSE06+rVV10": -21.6, "rev-vdW-DF2": -15.6, "RPBE": -15.4, "spread_in_decades": 6.2}, "at_400_C": {"r²SCAN+rVV10": -5.1, "HSE06+rVV10": -6.2, "rev-vdW-DF2": -2.9, "RPBE": -2.7, "spread_in_decades": 3.4}}, "landing_from_above": {"height_A": 2.02, "nearest_neighbours_A": {"S": [2.3, 2.31, 2.31], "Zr": [2.86, 2.9, 2.9]}, "guest_hirshfeld_moment_muB": 0.66, "guest_bader_charge_e": 0.09, "largest_move_of_a_sheet_atom_A": 0.16, "cell_moment_muB": {"r²SCAN+rVV10": 1.0, "HSE06+rVV10": 1.0, "rev-vdW-DF2": 1.0, "RPBE": 1.0}, "highest_filled_and_lowest_empty_level_from_the_upper_vacuum_eV": {"r²SCAN+rVV10": [-5.87, -5.53], "HSE06+rVV10": [-6.34, -5.06]}}, "top_of_the_path": {"height_A": -0.05, "nearest_neighbours_A": {"S": [2.38, 2.39, 2.48, 2.56], "Zr": [2.5, 2.54, 2.99, 3.17]}, "guest_hirshfeld_moment_muB": 0.2, "guest_bader_charge_e": -0.05, "sheet_bonds_opened": ["S–Zr from 2.57 to 4.21 Å", "S–Zr from 2.57 to 4.16 Å"], "largest_move_of_a_sheet_atom_A": 1.2, "cell_moment_muB": {"r²SCAN+rVV10": 1.0, "HSE06+rVV10": 1.0, "rev-vdW-DF2": 1.0, "RPBE": 1.0}, "highest_filled_and_lowest_empty_level_from_the_upper_vacuum_eV": {"r²SCAN+rVV10": [-5.25, -5.13], "HSE06+rVV10": [-5.32, -4.98]}, "energy_of_bending_the_sheet_alone_eV": 3.14}, "path": {"about": "From above to below, in r²SCAN+rVV10, without the finer mesh. Energies count from the landing from above, and the images' include the smearing's entropy.", "steps": [{"minimum_eV": 0.0, "height_A": 2.02, "nearest_neighbours_A": {"S": [2.3, 2.31, 2.31], "Zr": [2.86, 2.9, 2.9]}}, {"hop": "climbed", "top_eV": 0.72, "images_height_A": [2.02, 1.48, 1.25, 1.19, 1.14, 1.05], "images_eV": [0.0, 0.44, 0.53, 0.72, 0.67, 0.59], "images_cell_moment_muB": [1.0, 1.0, 1.0, 1.0, 1.0, 1.0]}, {"minimum_eV": 0.59, "height_A": 1.05, "nearest_neighbours_A": {"S": [2.34, 2.34, 2.53], "Zr": [2.44, 2.89, 2.9]}}, {"hop": "climbed", "top_eV": 2.11, "images_height_A": [1.05, 1.18, 0.91, -0.05, 0.0], "images_eV": [0.59, 0.7, 1.23, 2.11, 2.0], "images_cell_moment_muB": [1.0, 1.0, 1.0, 1.0, 1.0]}, {"minimum_eV": 2.0, "height_A": 0.0, "nearest_neighbours_A": {"S": [2.38, 2.38, 2.44, 2.44], "Zr": [2.53, 2.53, 3.1, 3.1]}}, {"hop": "a copy of another by symmetry", "top_eV": 2.11, "images_height_A": [-0.0, 0.05, -0.91, -1.18, -1.05], "images_eV": [2.0, 2.11, 1.23, 0.7, 0.59], "images_cell_moment_muB": [1.0, 1.0, 1.0, 1.0, 1.0]}, {"minimum_eV": 0.59, "height_A": -1.05, "nearest_neighbours_A": {"S": [2.34, 2.34, 2.53], "Zr": [2.44, 2.89, 2.9]}}, {"hop": "not climbed, as it looked far lower than the highest"}, {"minimum_eV": 0.0, "height_A": -2.02, "nearest_neighbours_A": {"S": [2.3, 2.31, 2.31], "Zr": [2.86, 2.9, 2.9]}}], "higher_paths_tops_eV": [2.31]}, "structures": {"about": "Cartesian positions in Å, from r²SCAN+rVV10, of the guest and of 24 of the sheet's atoms about its way.", "cell": [[14.714, 0.0, 0.0], [-7.357, 12.742, 0.0], [0.0, 0.0, 17.0]], "empty": ["Zr -0.92 1.59 0.00", "S 0.92 0.53 1.44", "S -0.92 -0.53 -1.44", "S -0.92 3.72 1.44", "S -2.76 2.65 -1.44", "Zr 0.92 -1.59 0.00", "S 2.76 -2.65 1.44", "S 0.92 -3.72 -1.44", "Zr 2.76 1.59 0.00", "S 4.60 0.53 1.44", "S 2.76 -0.53 -1.44", "Zr 0.92 4.78 0.00", "S 2.76 3.72 1.44", "S 0.92 2.65 -1.44", "Zr 4.60 -1.59 0.00", "S 4.60 2.65 -1.44", "S -4.60 -2.65 1.44", "Zr -4.60 1.59 0.00", "S -2.76 0.53 1.44", "S -4.60 -0.53 -1.44", "Zr -0.92 -4.78 0.00", "Zr -2.76 -1.59 0.00", "S -0.92 -2.65 1.44", "S -2.76 -3.72 -1.44"], "landing_from_above": ["Rh -0.89 -0.54 2.03", "Zr -0.91 1.57 0.05", "S 1.03 0.62 1.52", "S -0.92 -0.53 -1.47", "S -0.92 3.71 1.46", "S -2.73 2.65 -1.44", "Zr 0.88 -1.57 0.03", "S 2.75 -2.65 1.45", "S 0.93 -3.69 -1.44", "Zr 2.76 1.59 -0.06", "S 4.60 0.54 1.43", "S 2.74 -0.55 -1.44", "Zr 0.92 4.78 0.00", "S 2.77 3.72 1.42", "S 0.89 2.65 -1.44", "Zr 4.59 -1.59 0.01", "S 4.60 2.65 -1.46", "S -4.59 -2.66 1.46", "Zr -4.60 1.60 -0.08", "S -2.83 0.57 1.50", "S -4.58 -0.56 -1.44", "Zr -0.92 -4.78 -0.06", "Zr -2.74 -1.59 0.05", "S -0.94 -2.79 1.52", "S -2.77 -3.69 -1.44"], "top_of_the_path": ["Rh 0.07 0.04 -0.06", "Zr -1.15 1.93 1.13", "S 0.94 0.76 2.03", "S -0.90 -0.77 -2.09", "S -0.98 4.20 1.98", "S -2.61 2.61 -0.91", "Zr 1.15 -1.95 -1.12", "S 2.60 -2.61 0.93", "S 0.99 -4.23 -1.94", "Zr 2.65 1.49 0.32", "S 4.62 0.34 1.46", "S 2.96 -0.32 -1.66", "Zr 0.94 4.80 0.23", "S 2.79 3.74 1.60", "S 0.52 2.34 -0.88", "Zr 4.65 -1.62 -0.23", "S 4.48 2.63 -1.27", "S -4.48 -2.62 1.23", "Zr -4.64 1.59 0.23", "S -2.96 0.31 1.65", "S -4.63 -0.31 -1.48", "Zr -0.89 -4.77 -0.18", "Zr -2.66 -1.53 -0.40", "S -0.60 -2.25 0.87", "S -2.77 -3.76 -1.64"]}, "notes_on_the_results": {"doubts": ["The finer k-mesh moved r²SCAN+rVV10's barrier from 2.11 to 2.42 eV, so it probably depends on the cell's size too."]}, "run_times": ["relaxation with r²SCAN+rVV10 in our DFT code (3 atoms): 7 s on 8 vCPUs (AMD EPYC).", "starting structures, relaxed by the learned potential PET-MAD-S 1.6 (48 atoms): 31 s on 4 vCPUs (AMD EPYC).", "r²SCAN+rVV10 relaxations in our DFT code, with searches for lower electronic states, 11 runs (48 to 49 atoms): 28 to 383 s each on 16 vCPUs (AMD EPYC, Intel Xeon).", "a search for resting places and paths, by the learned potential PET-MAD-S 1.6 (49 atoms): 633 s on 8 vCPUs (Intel Xeon).", "r²SCAN+rVV10 climbing elastic band in our DFT code, with a search for lower electronic states at its top, 4 runs (49 atoms): 473 to 1,374 s each on 16 vCPUs (AMD EPYC).", "single points in our DFT code, with searches for lower electronic states, by r²SCAN+rVV10, rev-vdW-DF2, RPBE, 4 runs (1 to 49 atoms): 60 to 382 s each on 16 vCPUs (AMD EPYC).", "HSE06+rVV10 single point in our DFT code, started from r²SCAN+rVV10's, with searches for lower electronic states, 4 runs (1 to 49 atoms): 14 to 30 s each on one H200.", "single points in our DFT code, with searches for lower electronic states, by r²SCAN+rVV10 (48 atoms): 37 s on 16 vCPUs (AMD EPYC).", "r²SCAN+rVV10 relaxation of the solid metal in our DFT code (1 atoms): 10 s on 8 vCPUs (AMD EPYC)."]}